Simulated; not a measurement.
{"formula": "Sc2CoGa8", "space_group": "P4/mmm", "property": "optical response and colour of a metal", "method": {"name": "r²SCAN", "program": "dft", "known_error": "In our tests on 21 metals, its reflectance near 633 nm missed the measured one by 4 percentage points in the median, but by 19 to 28 in copper, TiN and AuAl₂, and in an earlier test by 38 in VN."}, "notes": ["The spectrum is that of independent particles, without local fields or spin–orbit coupling. The free electrons' damping isn't calculated, but taken as 0.1 eV. The transitions between bands are smeared by 0.1 eV, and their lifetimes, which would smooth peaks and dips, are left out.", "A reflectance is a flat surface's at normal incidence, and the colour is that of its mirror reflection in daylight. They and ε are means over polarisations. The film is free-standing and has that mean ε, and the sunlight is AM1.5G. The sphere is far smaller than the wavelength, and a value for a range is a mean over photon energy.", "The lowest plasmon is taken as the first energy at which ε₁ rises through zero with an ε₂ under 2, or under 5 if that zero is sharp. The strongest peak of energy loss can lie far higher. Over 8 eV ε₁ often grazes zero, so the plasmon can be many eV wide, and another zero could have counted. Its energy hasn't been tested against measurement."], "values": {"unscreened_plasma_energy_of_free_electrons_eV": 4.94, "least_unscreened_plasma_energy_over_polarisations_eV": 3.48, "polarisation_of_plasmon_and_onset": "across c", "lowest_plasmon_eV": 14.84, "interband_onset_eV": null, "reflectance_percent": {"450 nm": 60, "550 nm": 64, "633 nm": 61, "650 nm": 61}, "permittivity_at_633_nm": {"ε1": 3.3, "ε2": 35}, "interband_ε2": {"0.5 eV": 40, "0.75 eV": 36, "1 eV": 36, "1.25 eV": 39, "1.5 eV": 30, "2 eV": 35, "3 eV": 19, "5 eV": 8.9}, "colour_CIELAB": {"L*": 83, "a*": -2, "b*": 2, "C*": 3}, "sunlight_absorbed_by_an_opaque_piece_percent": 37, "daylight_through_a_10_nm_film_percent": 12, "width_of_hyperbolic_range_eV": 0.0, "absorption_of_a_small_sphere_in_water_um2_per_um3": {"400 to 700 nm": 10, "700 to 1350 nm": 4.1}, "mean_interband_ε2_from_800_to_2500_nm": 36}, "structure": {"cell": {"a": 4.086, "c": 10.644}, "sites": [["Sc", "2g", 0, 0, 0.3089], ["Co", "1a", 0, 0, 0], ["Ga", "2e", 0, 0.5, 0.5], ["Ga", "2h", 0.5, 0.5, 0.3054], ["Ga", "4i", 0, 0.5, 0.1214]], "relaxed_in": "r²SCAN", "starting_structure": "a calculated one from the Materials Project"}, "ground_state": {"method": "r²SCAN", "program": "dft", "energy_above_hull_meV_per_atom": 0, "magnetic_order": "none"}, "notes_on_the_results": {"notes": ["The free electrons' plasma energy is 4.94 eV (5.5 across c and 3.5 along c). The plasmon is given for light polarised across c, where the crystal conducts best. That polarisation's ε₁ first rises through zero at 1.12 eV, but with an ε₂ of 31 that is too damped to count as a plasmon. The lowest zero that is sharp, or has little loss, is the plasmon at 14.84 eV.", "Up to 8 eV, the mean ε₂ of the transitions between bands has local peaks of 40 at 1.2 eV and 35 at 2.0 eV. For light polarised across c, the ε₂ of the transitions between bands is already over 1 at 0.3 eV, the lowest energy that is looked at, so no onset is given. A clear window, in which it stays under 1 just above the plasmon, is looked for only where the plasmon lies under 5 eV.", "At 633 nm, by axis, ε is −1.1 + 35i across c and 12 + 35i along c. Depending on the polarisation, it reflects 63% across c and 59% along c, a contrast of 4 points.", "The absorption of a small sphere of it in water has no strong, clear peak between 0.5 and 5 eV, but rises to 59 μm² per μm³ by 5 eV. The sphere's plasmon needs ε₁ near −3.5 and a small ε₂.", "From 0.43 eV to 1.12 eV, ε₁ is negative for one polarisation and positive for another, and that is the widest of several such stretches. But to count as hyperbolic it has to be larger in size than ε₂ in both, and no such range is 0.05 eV wide. Within that stretch it comes nearest at 0.85 eV, where ε is −15 + 33i across c and 22 + 46i along c."]}, "run_times": {"this_property": ["r²SCAN single point with independent-particle optics (11 atoms, 324 k-points, 162-point k-mesh for the optics, 143 bands, k·p interpolation between the k-points): 1.8 min on 4 vCPUs (AMD EPYC)."]}}